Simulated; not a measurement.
{"formula": "Sr2MgAu2", "space_group": "P4/mbm", "property": "electric field gradients and quadrupole couplings", "method": {"name": "r²SCAN", "program": "dft", "known_error": "These runs use's own PAW data, which differ from the ground state's."}, "notes": ["The gradients are for atoms at rest. Vzz is the tensor's principal value of largest size. A coupling is the size of eQVzz/h, for the isotope's tabulated quadrupole moment Q (Stone, IAEA, INDC(NDS)-0833, 2021).", "Spin–orbit coupling is left out, which can move the gradients at and beside Au. In our tests it moved some heavy elements' by next to nothing, and Bi's in Bi₂Se₃ by over half."], "caution": "Some of these results are doubtful; see the notes after them.", "structure": {"cell": {"a": 7.999, "c": 4.393}, "sites": [["Sr", "4g", 0.17, 0.67, 0], ["Mg", "2b", 0, 0, 0.5], ["Au", "4h", 0.3679, 0.8679, 0.5]], "relaxed_in": "r²SCAN", "starting_structure": "a calculated one from the Alexandria database"}, "values": {"sites": {"Sr": {"Vzz_1e21_V_per_m2": -3.44, "asymmetry": 0.52, "isotope": "87Sr", "quadrupole_coupling_size_MHz": 25.4, "highest_NQR_line_MHz": 4.14}, "Mg": {"Vzz_1e21_V_per_m2": 0.79, "asymmetry": 0.0, "isotope": "25Mg", "quadrupole_coupling_size_MHz": 3.82, "highest_NQR_line_MHz": 1.15}, "Au": {"Vzz_1e21_V_per_m2": 16.3, "asymmetry": 0.51, "Vzz_axis": "along c", "isotope": "197Au", "quadrupole_coupling_size_MHz": 215, "highest_NQR_line_MHz": 112}}}, "ground_state": {"method": "r²SCAN", "program": "dft", "energy_above_hull_meV_per_atom": 49, "magnetic_order": "none"}, "notes_on_the_results": {"notes": ["By Löwdin's projections in the DFT code, Au's d orbitals hold 9.73 electrons, and dxy + dx²−y² − (dxz + dyz)/2 − dz² is +0.02, with z along the axis of Vzz. These counts move charge from anions to cations, so they compare only between sites with like neighbours, and to about 0.03 electron. A positive imbalance makes Vzz more positive, but uneven p orbitals, which aren't counted, often outweigh it.", "The gradient at Au is less sure than the known error says. Those of linear gold(I) were 11 to 38% too small, and those of square-planar gold(III) up to 1.9 mm/s off, most of all where the measured one is near zero.", "At Sr and Mg, a coarser mesh of k-points may change the gradient by up to a quarter, or by 0.04 × 10²¹ V/m² where it is small.", "The remaining notes are on the crystal's structure and ground state.", "Another structure of this formula, one from Alexandria in space group C2/m, lies 26 meV per atom below the crystal."]}, "run_times": {"this_property": ["r²SCAN single point with electric field gradients (10 atoms, 1,408 k-points): 40 s on 4 vCPUs (AMD EPYC).", "r²SCAN single point with electric field gradients on a coarser k-mesh as a check (10 atoms, 648 k-points): 70 s on 4 vCPUs (Intel Xeon).", "r²SCAN single point (10 atoms, 350 k-points): 46 s on 4 vCPUs (Intel Xeon).", "Together these used 10 vCPU-minutes."]}}